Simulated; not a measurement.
{"formula": "Na2AcIO6", "space_group": "P2_1/c", "property": "relaxed structure and formation energy", "method": {"name": "r²SCAN", "program": "our DFT code", "known_error": "On oxides and halides in our tests, it missed measured formation enthalpies by 0.07 eV per atom and volumes by 1% on average."}, "notes": ["A learned potential took the relaxation's first steps, and DFT finished it. No distortion of lower symmetry was looked for, except any that an order of spins or orbitals brings, so the crystal may be unstable against one.", "The values with spin–orbit coupling rest on a further run, with no atom moved. All the others leave it out. In our tests on six compounds, our DFT code and VASP differed by 0.01 eV per atom on average in the coupling's effect on the formation energy.", "The hull is built from a list of measured and predicted phases of these elements, in the same method. Most of those were relaxed by a learned potential and then loosely by DFT, which in a few left the potential's cell as it was.", "A label such as O1 counts that element's sites, in the structure's order.", "The formation energy is relative to bcc Na, fcc Ac, solid I₂ and O₂ molecules.", "Our list of phases has no other structure of this formula, so none was compared.", "Actinium has no stable isotope, so this crystal is radioactive.", "The gap in r²SCAN is typically 20 to 30% too narrow, by our tests."], "values": {"formation_energy_eV_per_atom": -1.78, "energy_above_hull_meV_per_atom": 0, "cohesive_energy_eV_per_atom": 4.18, "band_gap_eV": 3.38, "gap_is_direct": false, "least_direct_gap_eV": 3.68, "density_g_per_cm3": 5.87, "volume_Å3_per_atom": 14.03, "magnetic_order": "none", "formation_energy_with_spin_orbit_eV_per_atom": -1.77, "band_gap_with_spin_orbit_eV": 3.34, "least_direct_gap_with_spin_orbit_eV": 3.69, "dimensions_of_bonding": 3, "is_polar": false, "nearest_neighbours_Å": {"I–O": 1.87, "Na–O": 2.37, "Ac–O": 2.4}, "neighbours": {"Na": "7 O (6 at 2.37 to 2.65 and 1 at 3.04 Å) [1 more O at 3.31 Å]", "Ac": "6 O (2 at 2.40, 2 at 2.52 and 2 at 2.56 Å) [AcO₆ octahedron, angles 79 to 101°]", "I": "6 O (2 at 1.87 and 4 at 1.89 Å) [IO₆ octahedron]", "O1": "1 I at 1.87 Å, 3 Na (1 at 2.37, 1 at 2.65 and 1 at 3.04 Å) and 1 Ac at 2.40 Å", "O2": "1 I at 1.89 Å, 2 Na at 2.41 and 2.63 Å and 1 Ac at 2.56 Å", "O3": "1 I at 1.89 Å, 2 Na at 2.37 and 2.44 Å and 1 Ac at 2.52 Å"}, "shortest_distances_of_other_pairs_Å": {"Na–Ac": 3.36, "Na–Na": 3.81}, "lowest_mixture_of_other_formulas": [{"formula": "Na5IO6", "space_group": "C2/m", "share_of_atoms": 0.48, "formation_energy_eV_per_atom": -1.462, "structure_is_from": "the Materials Project"}, {"formula": "Ac3I2O10", "space_group": "I4/mmm", "share_of_atoms": 0.4, "formation_energy_eV_per_atom": -2.149, "structure_is_by_analogy": true}, {"formula": "Ac3IO8", "space_group": "P6_3mc", "share_of_atoms": 0.08, "formation_energy_eV_per_atom": -2.528, "structure_is_from": "Alexandria"}, {"formula": "O2", "space_group": "C2/m", "share_of_atoms": 0.04, "formation_energy_eV_per_atom": -0.028, "structure_is_from": "the Materials Project"}], "energy_above_that_mixture_meV_per_atom": -16}, "structure": {"cell": {"a": 5.697, "b": 5.995, "c": 9.955, "beta": 124.37}, "sites": [["Na", "4e", 0.2239, 0.0361, 0.7305], ["Ac", "2a", 0, 0, 0], ["I", "2d", 0.5, 0, 0.5], ["O", "4e", 0.1904, 0.1644, 0.4653], ["O", "4e", 0.2616, 0.7456, 0.414], ["O", "4e", 0.4015, 0.0807, 0.2907]], "relaxed_in": "r²SCAN", "before_relaxation": {"source": "a calculated one from the Alexandria database", "space_group": "P2_1/c", "cell": {"a": 5.788, "b": 6.033, "c": 10.134, "beta": 124.61}, "sites": [["Na", "4e", 0.2279, 0.0356, 0.7352], ["Ac", "2a", 0, 0, 0], ["I", "2d", 0.5, 0, 0.5], ["O", "4e", 0.1904, 0.1695, 0.4619], ["O", "4e", 0.2656, 0.7417, 0.4241], ["O", "4e", 0.3934, 0.0664, 0.2876]]}}, "notes_on_the_results": {"notes": ["Through its 7 O, Na shares a face with 1 Ac, edges with 3 Na, 1 Ac and 3 I, and corners with 4 Na, 2 Ac and 1 I. Through its 6 O, Ac shares faces with 2 Na, edges with 2 Na, and corners with 4 Na and 6 I. Through its 6 O, I shares edges with 6 Na, and corners with 2 Na and 6 Ac.", "No moments survive from a start with parallel spins.", "The band gap is indirect, from the zone-boundary point k = (0.5, 0, 0) to Γ. The least direct gap lies at Γ. Here k is in the reciprocal axes of the conventional cell."]}, "run_times": {"relaxation_and_ground_state": ["The learned potential PET-MAD, first guess at the structure, which DFT may not use (20 atoms): 16 s on 4 vCPUs (AMD EPYC).", "Our DFT code, r²SCAN single point, 2 runs (20 atoms): 28 s (24 k-points) and 89 s (36 k-points, spin-polarised) on 4 vCPUs (Intel Xeon).", "Our DFT code, r²SCAN single point (20 atoms, 140 k-points): 17 s on 16 vCPUs (Intel Xeon).", "Our DFT code, r²SCAN relaxation (20 atoms, 36 k-points, 9 steps): 29 s on 16 vCPUs (AMD EPYC).", "Our DFT code, r²SCAN single point with band energies, 2 runs (20 atoms, 36 k-points): 11 s (bands at 34 k-points) and 26 s (bands at 97 k-points) on 16 vCPUs (Intel Xeon).", "Our DFT code, r²SCAN+SOC single point with band energies (20 atoms, 24 k-points, bands at 12 k-points): 81 s on 16 vCPUs (Intel Xeon).", "Together these used 53 vCPU-minutes."]}}